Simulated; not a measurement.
{"series": "On surfaces of AlF₃, a metal atom takes 2 CH₃COO in exchange for the surface's halide", "what_changes": "the face or the site", "about": "These values are gathered from the members' own records, and the series may have further members that aren't given here. A pair of members is compared in the methods that have both. The methods disagree on it if two put it in opposite orders, each by more than any stated margin, and it's otherwise too close to tell if one is within that margin. Signs are counted likewise. A percentage is null where the mean size is within the margin. Agreement between methods doesn't show that they're right.", "quantities": [{"quantity": "the energy to take up the last ligand from its acid, in eV", "methods_and_checks": ["A model of a step in thermal atomic layer etching. Materials and reagents are varied systematically, so this pair needn't be a known or workable etch. Each value is the energy of its equation's right side less the left, so a large positive one is a very unfavourable step. What isn't in square brackets is a gas. Each gas is the one written molecule, though some would condense or form dimers, as those of Al and Ga do strongly. Plane-wave PAW DFT, with no zero-point terms. Learned potentials proposed the structures, r²SCAN+rVV10 converged them, and any other method is a single point on those. RPBE has no dispersion term, so can put a state that dispersion binds, as it does a large adsorbed molecule, far too high. This sort missed our check against the temperatures at which chlorosilanes and TiCl₄ begin to etch fluoride powders, which tests only an order. Over 17 cases, the energy of an atom's whole removal from one flat face in r²SCAN+rVV10 put 28 of 38 like pairs (74%) in the measured order, where the mark was 75% and chance gives 50%. Those cases rest on seven slabs, and no other ligand or sort of surface was tested. With two or more ligands on the atom, one search alone can miss a far lower form. "], "members": [{"member": "α-AlF₃(01-12) at its fivefold site", "note": "[Al with 1 CH₃COO] + CH₃COOH → [Al with 2 CH₃COO] + HF. By a learned potential, the surface with 2 CH₃COO on its Al atom and 2 F fewer is metastable by about 1.1 eV.", "r²SCAN+rVV10": -0.06, "HSE06-D3(BJ)": 0.12, "rev-vdW-DF2": 0.04, "RPBE": 0.92, "ωB97M-V": -0.13}, {"member": "α-AlF₃(01-12) at its sixfold site", "note": "[Al with 1 CH₃COO] + CH₃COOH → [Al with 2 CH₃COO] + HF. By a learned potential, the surface with 2 CH₃COO on its Al atom and 2 F fewer is metastable by about 0.8 eV.", "r²SCAN+rVV10": -0.42, "HSE06-D3(BJ)": -0.34, "rev-vdW-DF2": -0.29, "RPBE": 0.45, "ωB97M-V": -0.46}, {"member": "α-AlF₃(01-12) with one added AlF₃ unit", "note": "[Al with 1 CH₃COO] + CH₃COOH → [Al with 2 CH₃COO] + HF. With 1 CH₃COO, the Al atom has moved 4.6 Å from its site. With 2 CH₃COO, the Al atom has moved 4.3 Å from its site. By a learned potential, the surface with 1 CH₃COO on its Al atom and 1 F fewer is metastable by about 0.4 eV.", "r²SCAN+rVV10": -0.6, "HSE06-D3(BJ)": -0.58, "rev-vdW-DF2": -0.5, "RPBE": -0.02, "ωB97M-V": -0.62}], "agreement": {"margin": 0.03, "all methods but RPBE": {"on_each_member's_sign": {"agree": 2, "disagree": 1}, "on_each_pair's_order": {"agree": 3, "disagree": 0}}, "all methods": {"on_each_member's_sign": {"agree": 0, "disagree": 2, "too_close_to_tell": 1}, "on_each_pair's_order": {"agree": 3, "disagree": 0}}, "HSE06-D3(BJ) against r²SCAN+rVV10": {"on_each_member's_sign": {"agree": 2, "disagree": 1}, "on_each_pair's_order": {"agree": 3, "disagree": 0}, "mean_difference": 0.0933, "mean_absolute_difference_as_percent_of_the_mean_size": 25.9, "mean_absolute_difference_in_changes_between_members_as_percent_of_their_mean_size": 29.6}, "rev-vdW-DF2 against r²SCAN+rVV10": {"on_each_member's_sign": {"agree": 2, "disagree": 1}, "on_each_pair's_order": {"agree": 3, "disagree": 0}, "mean_difference": 0.11, "mean_absolute_difference_as_percent_of_the_mean_size": 30.6, "mean_absolute_difference_in_changes_between_members_as_percent_of_their_mean_size": 5.6}, "ωB97M-V against r²SCAN+rVV10": {"on_each_member's_sign": {"agree": 3, "disagree": 0}, "on_each_pair's_order": {"agree": 3, "disagree": 0}, "mean_difference": -0.0433, "mean_absolute_difference_as_percent_of_the_mean_size": 12.0, "mean_absolute_difference_in_changes_between_members_as_percent_of_their_mean_size": 9.3}, "RPBE against r²SCAN+rVV10": {"on_each_member's_sign": {"agree": 0, "disagree": 2, "too_close_to_tell": 1}, "on_each_pair's_order": {"agree": 3, "disagree": 0}, "mean_difference": 0.81, "mean_absolute_difference_as_percent_of_the_mean_size": 225.0, "mean_absolute_difference_in_changes_between_members_as_percent_of_their_mean_size": 74.1}}}, {"quantity": "the energy for the atom to leave with its ligands, in eV", "methods_and_checks": ["A model of a step in thermal atomic layer etching. Materials and reagents are varied systematically, so this pair needn't be a known or workable etch. Each value is the energy of its equation's right side less the left, so a large positive one is a very unfavourable step. What isn't in square brackets is a gas. Each gas is the one written molecule, though some would condense or form dimers, as those of Al and Ga do strongly. Plane-wave PAW DFT, with no zero-point terms. Learned potentials proposed the structures, r²SCAN+rVV10 converged them, and any other method is a single point on those. RPBE has no dispersion term, so can put a state that dispersion binds, as it does a large adsorbed molecule, far too high. This sort missed our check against the temperatures at which chlorosilanes and TiCl₄ begin to etch fluoride powders, which tests only an order. Over 17 cases, the energy of an atom's whole removal from one flat face in r²SCAN+rVV10 put 28 of 38 like pairs (74%) in the measured order, where the mark was 75% and chance gives 50%. Those cases rest on seven slabs, and no other ligand or sort of surface was tested. With two or more ligands on the atom, one search alone can miss a far lower form. "], "members": [{"member": "α-AlF₃(01-12) at its fivefold site", "note": "[Al with 2 CH₃COO] → [vacancy] + AlF(CH₃COO)₂. By a learned potential, the surface with 2 CH₃COO on its Al atom and 2 F fewer is metastable by about 1.1 eV. In r²SCAN+rVV10 the vacancy can heal by 0.7 eV.", "r²SCAN+rVV10": 6.57, "HSE06-D3(BJ)": 5.88, "rev-vdW-DF2": 5.54, "RPBE": 2.81, "ωB97M-V": 6.45}, {"member": "α-AlF₃(01-12) at its sixfold site", "note": "[Al with 2 CH₃COO] → [vacancy] + AlF(CH₃COO)₂. By a learned potential, the surface with 2 CH₃COO on its Al atom and 2 F fewer is metastable by about 0.8 eV. In r²SCAN+rVV10 the vacancy can heal by 0.8 eV.", "r²SCAN+rVV10": 7.0, "HSE06-D3(BJ)": 6.41, "rev-vdW-DF2": 5.93, "RPBE": 3.36, "ωB97M-V": 6.84}, {"member": "α-AlF₃(01-12) with one added AlF₃ unit", "note": "[Al with 2 CH₃COO] → [vacancy] + AlF(CH₃COO)₂. With 2 CH₃COO, the Al atom has moved 4.3 Å from its site.", "r²SCAN+rVV10": 4.44, "HSE06-D3(BJ)": 4.13, "rev-vdW-DF2": 3.83, "RPBE": 2.15, "ωB97M-V": 4.36}], "agreement": {"margin": 0.03, "all methods but RPBE": {"on_each_member's_sign": {"agree": 3, "disagree": 0}, "on_each_pair's_order": {"agree": 3, "disagree": 0}}, "all methods": {"on_each_member's_sign": {"agree": 3, "disagree": 0}, "on_each_pair's_order": {"agree": 3, "disagree": 0}}, "HSE06-D3(BJ) against r²SCAN+rVV10": {"on_each_member's_sign": {"agree": 3, "disagree": 0}, "on_each_pair's_order": {"agree": 3, "disagree": 0}, "mean_difference": -0.53, "mean_absolute_difference_as_percent_of_the_mean_size": 8.8, "mean_absolute_difference_in_changes_between_members_as_percent_of_their_mean_size": 14.8}, "rev-vdW-DF2 against r²SCAN+rVV10": {"on_each_member's_sign": {"agree": 3, "disagree": 0}, "on_each_pair's_order": {"agree": 3, "disagree": 0}, "mean_difference": -0.903, "mean_absolute_difference_as_percent_of_the_mean_size": 15.0, "mean_absolute_difference_in_changes_between_members_as_percent_of_their_mean_size": 18.0}, "ωB97M-V against r²SCAN+rVV10": {"on_each_member's_sign": {"agree": 3, "disagree": 0}, "on_each_pair's_order": {"agree": 3, "disagree": 0}, "mean_difference": -0.12, "mean_absolute_difference_as_percent_of_the_mean_size": 2.0, "mean_absolute_difference_in_changes_between_members_as_percent_of_their_mean_size": 3.1}, "RPBE against r²SCAN+rVV10": {"on_each_member's_sign": {"agree": 3, "disagree": 0}, "on_each_pair's_order": {"agree": 3, "disagree": 0}, "mean_difference": -3.23, "mean_absolute_difference_as_percent_of_the_mean_size": 53.8, "mean_absolute_difference_in_changes_between_members_as_percent_of_their_mean_size": 57.4}}}, {"quantity": "the energy of the whole removal from this site, in eV", "methods_and_checks": ["A model of a step in thermal atomic layer etching. Materials and reagents are varied systematically, so this pair needn't be a known or workable etch. Each value is the energy of its equation's right side less the left, so a large positive one is a very unfavourable step. What isn't in square brackets is a gas. Each gas is the one written molecule, though some would condense or form dimers, as those of Al and Ga do strongly. Plane-wave PAW DFT, with no zero-point terms. Learned potentials proposed the structures, r²SCAN+rVV10 converged them, and any other method is a single point on those. RPBE has no dispersion term, so can put a state that dispersion binds, as it does a large adsorbed molecule, far too high. This sort missed our check against the temperatures at which chlorosilanes and TiCl₄ begin to etch fluoride powders, which tests only an order. Over 17 cases, the energy of an atom's whole removal from one flat face in r²SCAN+rVV10 put 28 of 38 like pairs (74%) in the measured order, where the mark was 75% and chance gives 50%. Those cases rest on seven slabs, and no other ligand or sort of surface was tested. With two or more ligands on the atom, one search alone can miss a far lower form. "], "members": [{"member": "α-AlF₃(01-12) at its fivefold site", "note": "[surface] + 2 CH₃COOH → [vacancy] + AlF(CH₃COO)₂ + 2 HF. In r²SCAN+rVV10 the vacancy can heal by 0.7 eV.", "r²SCAN+rVV10": 5.25, "HSE06-D3(BJ)": 4.79, "rev-vdW-DF2": 4.46, "RPBE": 3.15, "ωB97M-V": 5.04}, {"member": "α-AlF₃(01-12) at its sixfold site", "note": "[surface] + 2 CH₃COOH → [vacancy] + AlF(CH₃COO)₂ + 2 HF. In r²SCAN+rVV10 the vacancy can heal by 0.8 eV.", "r²SCAN+rVV10": 5.31, "HSE06-D3(BJ)": 4.86, "rev-vdW-DF2": 4.52, "RPBE": 3.24, "ωB97M-V": 5.1}, {"member": "α-AlF₃(01-12) with one added AlF₃ unit", "note": "[surface] + 2 CH₃COOH → [vacancy] + AlF(CH₃COO)₂ + 2 HF.", "r²SCAN+rVV10": 3.07, "HSE06-D3(BJ)": 2.75, "rev-vdW-DF2": 2.56, "RPBE": 1.73, "ωB97M-V": 2.89}], "agreement": {"margin": 0.03, "all methods but RPBE": {"on_each_member's_sign": {"agree": 3, "disagree": 0}, "on_each_pair's_order": {"agree": 3, "disagree": 0}}, "all methods": {"on_each_member's_sign": {"agree": 3, "disagree": 0}, "on_each_pair's_order": {"agree": 3, "disagree": 0}}, "HSE06-D3(BJ) against r²SCAN+rVV10": {"on_each_member's_sign": {"agree": 3, "disagree": 0}, "on_each_pair's_order": {"agree": 3, "disagree": 0}, "mean_difference": -0.41, "mean_absolute_difference_as_percent_of_the_mean_size": 9.0, "mean_absolute_difference_in_changes_between_members_as_percent_of_their_mean_size": 6.3}, "rev-vdW-DF2 against r²SCAN+rVV10": {"on_each_member's_sign": {"agree": 3, "disagree": 0}, "on_each_pair's_order": {"agree": 3, "disagree": 0}, "mean_difference": -0.697, "mean_absolute_difference_as_percent_of_the_mean_size": 15.3, "mean_absolute_difference_in_changes_between_members_as_percent_of_their_mean_size": 12.5}, "ωB97M-V against r²SCAN+rVV10": {"on_each_member's_sign": {"agree": 3, "disagree": 0}, "on_each_pair's_order": {"agree": 3, "disagree": 0}, "mean_difference": -0.2, "mean_absolute_difference_as_percent_of_the_mean_size": 4.4, "mean_absolute_difference_in_changes_between_members_as_percent_of_their_mean_size": 1.3}, "RPBE against r²SCAN+rVV10": {"on_each_member's_sign": {"agree": 3, "disagree": 0}, "on_each_pair's_order": {"agree": 3, "disagree": 0}, "mean_difference": -1.84, "mean_absolute_difference_as_percent_of_the_mean_size": 40.4, "mean_absolute_difference_in_changes_between_members_as_percent_of_their_mean_size": 33.9}}}]}